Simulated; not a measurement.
{"formula": "C11H12O5", "space_group": "Cc", "property": "relaxed structure and formation energy", "method": {"name": "r²SCAN+rVV10", "program": "dft", "known_error": "On molecular and organic crystals with hydrogen in our tests, none with a Hubbard U, it put 14 formation energies 0.1 eV per atom below their measured enthalpies, and made volumes 5% too small, on average. Its competing phases and elements may have used any of our builds. Put on one zero, their energies agreed within 0.13 meV per atom in nine of ten, but about one magnetic run in fifty ended in another state."}, "notes": ["The hull is built from a list of measured and predicted phases of these elements, in the same method. Most of those were relaxed by a learned potential and then loosely by DFT, which in a few left the potential's cell as it was.", "The formation energy leaves out zero-point energy, which matters with so much hydrogen.", "The cohesive energy is relative to free atoms, and not to free molecules.", "An organic compound can lie far above the hull and still keep, since its bonds change only over high barriers.", "The groups are judged by their atoms' distances, and leave out bonds to metals.", "A label such as C1 counts that element's sites, in the structure's order.", "The formation energy is relative to graphite, H₂ molecules and O₂ molecules.", "Our list of phases has no other structure of this formula, so none was compared.", "In a crystal of molecules, the gap in r²SCAN+rVV10 was typically 35 to 45% narrower than by G₀W₀ in our tests."], "values": {"formation_energy_eV_per_atom": -0.326, "energy_above_hull_meV_per_atom": 268, "cohesive_energy_eV_per_atom": 4.86, "band_gap_eV": 3.85, "gap_is_direct": false, "least_direct_gap_eV": 3.9, "density_g_per_cm3": 1.52, "volume_Å3_per_atom": 8.73, "magnetic_order": "none", "covalent_groups_of_non_metals_per_formula_unit": {"C11H12O5": 1}, "dimensions_of_bonding": 0, "is_polar": true, "nearest_neighbours_Å": {"C–H": 1.08, "C–O": 1.21, "C–C": 1.33}, "neighbours": {"C1": "1 H at 1.09 Å, 2 O at 1.39 and 1.45 Å and 1 C at 1.54 Å", "C2 and C8": "2 O at 1.21 to 1.35 Å and 1 C at 1.45 to 1.52 Å", "C3": "2 H at 1.08 and 1.09 Å (117° apart) and 1 C at 1.33 Å", "C4": "3 H at 1.09 Å and 1 O at 1.45 Å", "C5": "2 H at 1.09 Å (110° apart), 1 O at 1.44 Å and 1 C at 1.52 Å (O–C–C 104°)", "C6 and C11": "1 H at 1.08 Å and 2 C at 1.33 to 1.49 Å (C–C–C 122 to 123°)", "C7": "4 C at 1.49 to 1.60 Å", "C9": "1 H at 1.09 Å and 3 C (1 at 1.50, 1 at 1.52 and 1 at 1.60 Å)", "C10": "1 H at 1.09 Å and 2 C at 1.33 and 1.50 Å (C–C–C 123°)", "H1, H2, H3, H4, H5, H6, H7, H8, H9, H10, H11 and H12": "1 C at 1.08 to 1.09 Å", "O1, O4 and O5": "2 C at 1.33 to 1.45 Å (108 to 125° apart)", "O2 and O3": "1 C at 1.21 Å"}, "lowest_mixture_of_other_formulas": [{"formula": "H2O", "space_group": "R-3", "share_of_atoms": 0.536, "formation_energy_eV_per_atom": -1.067, "structure_is_from": "the Materials Project"}, {"formula": "C", "share_of_atoms": 0.375}, {"formula": "CH4", "space_group": "I-43m", "share_of_atoms": 0.089, "formation_energy_eV_per_atom": -0.258, "structure_is_from": "the Materials Project"}], "energy_above_that_mixture_meV_per_atom": 268}, "structure": {"cell": {"a": 6.028, "b": 12.18, "c": 13.332, "beta": 92.59}, "sites": [["C", "4a", 0, 0.0033, 0], ["C", "4a", 0.0095, 0.1314, 0.3605], ["C", "4a", 0.0481, 0.2772, 0.624], ["C", "4a", 0.1295, 0.4305, 0.2356], ["C", "4a", 0.1464, 0.1519, 0.9211], ["C", "4a", 0.2501, 0.1346, 0.3719], ["C", "4a", 0.2546, 0.0057, 0.5162], ["C", "4a", 0.3233, 0.0322, 0.6249], ["C", "4a", 0.3358, 0.1159, 0.993], ["C", "4a", 0.3548, 0.1874, 0.0844], ["C", "4a", 0.3616, 0.081, 0.4452], ["H", "4a", 0.041, 0.4136, 0.9527], ["H", "4a", 0.0587, 0.2261, 0.6903], ["H", "4a", 0.0558, 0.3586, 0.2696], ["H", "4a", 0.0976, 0.5045, 0.2784], ["H", "4a", 0.1294, 0.2404, 0.9162], ["H", "4a", 0.1629, 0.1174, 0.8459], ["H", "4a", 0.2041, 0.2995, 0.5916], ["H", "4a", 0.1995, 0.2085, 0.1186], ["H", "4a", 0.3071, 0.4202, 0.2281], ["H", "4a", 0.3333, 0.1838, 0.3174], ["H", "4a", 0.4125, 0.489, 0.0683], ["H", "4a", 0.4957, 0.1123, 0.9576], ["O", "4a", 0.0382, 0.4434, 0.1339], ["O", "4a", 0.2011, 0.0263, 0.6941], ["O", "4a", 0.4012, 0.3185, 0.7966], ["O", "4a", 0.3985, 0.4267, 0.9286], ["O", "4a", 0.4519, 0.3906, 0.4663]], "relaxed_in": "r²SCAN+rVV10", "before_relaxation": {"source": "a measured one from the Crystallography Open Database", "space_group": "Cc", "cell": {"a": 6.085, "b": 12.683, "c": 13.554, "beta": 93.29}, "sites": [["C", "4a", 0, 0.0024, 0], ["C", "4a", 0.0068, 0.1302, 0.3659], ["C", "4a", 0.0385, 0.2834, 0.6229], ["C", "4a", 0.1272, 0.4279, 0.2322], ["C", "4a", 0.1421, 0.1465, 0.9222], ["C", "4a", 0.2461, 0.1294, 0.375], ["C", "4a", 0.2531, 0.0048, 0.5161], ["C", "4a", 0.322, 0.0328, 0.6226], ["C", "4a", 0.3296, 0.1118, 0.9943], ["C", "4a", 0.3485, 0.1811, 0.0841], ["C", "4a", 0.3589, 0.0768, 0.4452], ["H", "4a", 0.0143, 0.4149, 0.9509], ["H", "4a", 0.0419, 0.2397, 0.6798], ["H", "4a", 0.0618, 0.3641, 0.2591], ["H", "4a", 0.0937, 0.4885, 0.2736], ["H", "4a", 0.1328, 0.2243, 0.9184], ["H", "4a", 0.1615, 0.1181, 0.8551], ["H", "4a", 0.1716, 0.3016, 0.5937], ["H", "4a", 0.2176, 0.2004, 0.1145], ["H", "4a", 0.2871, 0.4191, 0.2316], ["H", "4a", 0.3246, 0.1684, 0.3286], ["H", "4a", 0.434, 0.4944, 0.0655], ["H", "4a", 0.4717, 0.111, 0.9607], ["O", "4a", 0.0368, 0.4455, 0.1322], ["O", "4a", 0.2011, 0.0327, 0.6899], ["O", "4a", 0.3989, 0.3196, 0.8051], ["O", "4a", 0.3991, 0.4261, 0.9327], ["O", "4a", 0.4493, 0.3973, 0.4634]]}}, "measured": ["Measured at 173 K: a = 6.085 Å, b = 12.683 Å, c = 13.554 Å and β = 93.29° (Gao et al., ACS Catalysis, 2019; COD 4514887). The relaxed volume is 6.4% smaller. In the measured cell, the relaxed fractional coordinates put every atom but H within 0.11 Å of its measured place, and every H within 0.25 Å. A measured place of H is often rough, above all where it was found with X-rays, which hardly see H and put it too near the atom that it is bonded to."], "notes_on_the_results": {"notes": ["DFT reaches this structure both by itself and after a learned potential has taken the relaxation's first steps. No distortion of lower symmetry was looked for, except any that an order of spins or orbitals brings, so the crystal may be unstable against one.", "Its volume ends 6% smaller than in the measured structure from which it began. The calculation leaves out thermal and zero-point expansion.", "The strongest bonds, judged by their lengths, form separate C₁₁H₁₂O₅ groups, and the shortest contact between those is H–O at 2.20 Å. Between atoms other than H it is C–O at 3.08 Å.", "No moments survive from a start with parallel spins.", "The band gap is indirect, from a point near k = (0.56, 0, −0.14) to Γ. The least direct gap lies at Γ. Here k is in the reciprocal axes of the conventional cell."]}, "run_times": {"relaxation_and_ground_state": ["The learned potential PET-MAD, first guess at the structure, which DFT may not use (56 atoms): 56 s on 4 vCPUs (AMD EPYC).", "r²SCAN+rVV10 single point, 2 runs (56 atoms, spin-polarised): 21 s (24 k-points) and 25 s (16 k-points) on 16 vCPUs (Intel Xeon).", "r²SCAN+rVV10 relaxation, 5 runs (56 atoms): from 17 s (24 k-points, 2 steps) to 1.9 min (16 k-points, 12 steps) on 16 vCPUs (Intel Xeon), summing to 3.6 min.", "r²SCAN+rVV10 single point with band energies, 2 runs (56 atoms, 24 k-points): 19 s (bands at 15 k-points) and 44 s (bands at 81 k-points) on 16 vCPUs (Intel Xeon).", "Together these used 91 vCPU-minutes."]}}